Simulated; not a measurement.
{"formula": "La3FeBr3", "space_group": "P2_1/m", "property": "a calculation that gave no result", "of": {"calculation": "a calculation of field gradients", "settings": {"element": "Br", "spin_orbit": false}}, "method": {"name": "a calculation of field gradients, for the crystal as relaxed in r²SCAN+rVV10", "program": "dft"}, "notes": ["The remaining notes are on the crystal's structure and ground state.", "Without a U, the gap in r²SCAN+rVV10 of a compound with moments on an open d shell can be several times too narrow.", "r²SCAN+rVV10 can choose the wrong magnetic order, or give one to a crystal that really has none.", "r²SCAN puts the magnetic metals Cr, Fe and Co too low in energy beside many of their compounds, so this crystal's energy above the hull may be too high."], "caution": "The crystal's structure or ground state is in some doubt; see the notes after the results.", "structure": {"cell": {"a": 9.076, "b": 4.233, "c": 11.525, "beta": 94.38}, "sites": [["La", "2e", 0.098, 0.25, 0.3958], ["La", "2e", 0.1276, 0.25, 0.8411], ["La", "2e", 0.6569, 0.25, 0.3577], ["Fe", "2e", 0.1302, 0.25, 0.6527], ["Br", "2e", 0.1246, 0.25, 0.1225], ["Br", "2e", 0.6202, 0.25, 0.6279], ["Br", "2e", 0.6285, 0.25, 0.0991]], "relaxed_in": "r²SCAN+rVV10", "starting_structure": "a calculated one from the Alexandria database"}, "ground_state": {"method": "r²SCAN+rVV10", "program": "dft", "energy_above_hull_meV_per_atom": 63, "magnetic_order": "antiferromagnetic"}, "notes_on_the_results": {"notes": ["The electrons settled in another state when they were calculated again.", "The remaining notes are on the crystal's structure and ground state.", "In its magnetic order, a distortion shifts atoms by up to 0.02 Å, which is averaged out in the structure that is given."]}, "run_times": {"this_calculation": ["r²SCAN+rVV10 single point with electric field gradients (28 atoms, 48 k-points, spin-polarised): 18 min on 32 vCPUs (Intel Xeon).", "r²SCAN+rVV10 single point with electric field gradients, 2 runs (28 atoms, 48 k-points, spin-polarised): 7.2 to 8.2 min each on 16 vCPUs (Intel Xeon).", "Together these used 14 vCPU-hours."]}}